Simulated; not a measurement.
{"formula": "Ag2CuAlS4", "space_group": "I-4", "property": "orbital make-up of the electronic states", "method": {"name": "r²SCAN, with Löwdin's projections of the states", "program": "our DFT code", "known_error": "In our tests on 61 crystals, our DFT code and VASP agreed within 0.05 eV on a centre and 1 point on a share nine times in ten, but another choice of orbitals often changes a share by 10 to 60% of itself, and typically moves a centre by 0.1 eV, or by 0.3 for an early metal's d and 0.7 for a metal's p."}, "notes": ["Our DFT code projects the states on free atoms' orbitals, made orthogonal by Löwdin's method, and our own script averages over energy, so counts and shares are approximate."], "caution": "The crystal's structure or ground state is in some doubt; see the notes after the results.", "structure": {"cell": {"a": 5.572, "c": 10.589}, "sites": [["Ag", "2a", 0, 0, 0], ["Ag", "2c", 0, 0.5, 0.25], ["Cu", "2b", 0, 0, 0.5], ["Al", "2d", 0, 0.5, 0.75], ["S", "8g", 0.2136, 0.25, 0.6254]], "relaxed_in": "r²SCAN", "starting_structure": "a calculated one from the Alexandria database"}, "values": {"filled_shells": null, "shares_at_the_fermi_level_percent": null}, "ground_state": {"method": "r²SCAN", "program": "our DFT code", "energy_above_hull_meV_per_atom": 86, "magnetic_order": "ferromagnetic", "kind_of_order_is_decided_in_this_method": false}, "notes_on_the_results": {"notes": ["A run for this analysis departs from the ground state's: a moment differs by 0.16 μB. So one of the two isn't converged, or they are in different states. For that reason its figures, which follow, don't count as the crystal's values. Filled states per atom, of the shells that this analysis covers, with their centre, and in brackets their mean energies around the 10% and the 90% mark: Ag 4d, 9.7 electrons at −3.55 eV (−4.77 to −1.50); Cu 3d, 9.5 electrons at −2.40 eV (−4.09 to −0.79); Al 3p, 1.6 electrons at −6.91 eV (−13.06 to −1.44); S 3p, 4.8 electrons at −3.13 eV (−5.27 to −0.56). Energies are from the Fermi level, and states are counted down to −12 eV, or −17 for Al 3p and S 3p. A shell may have gaps between its marks, and a little weight in a distant band can pull either one far out.", "A run for this analysis departs from the ground state's: a moment differs by 0.16 μB. So one of the two isn't converged, or they are in different states. For that reason its figures, which follow, don't count as the crystal's values. States at the Fermi level, per eV and per atom of each element: Ag 4d 0.550, Cu 3d 1.161, Al 3p 0.062 and S 3p 1.107. So the states there are 16% Ag 4d, 17% Cu 3d, 1% Al 3p, 63% S 3p and 3% in other orbitals. All the states, of both spins, per eV and atom: 0.874 at the Fermi level. Below it they average 0.707 over 0.3 eV and 0.867 over 1.5 eV, and above it 0.725 and 0.168. Within 1.5 eV of the Fermi level, and averaged over about 0.1 eV, that density is highest (1.17) at −1.35 eV. It is lowest (0.000) at the upper end of that range.", "The remaining notes are on the crystal's structure and ground state.", "The magnetic order is undecided, since the lowest states are too close to rank with confidence. DFT often gives a metal weak moments that the real one lacks, so this one's may not be real."]}, "run_times": {"this_property": ["Our DFT code, r²SCAN single point with density of states, 2 runs (8 atoms, 13×13×13 k-mesh for the density of states, spin-polarised): 59 s (7×7×7 k-mesh) and 2.5 min (11×11×11 k-mesh) on 16 vCPUs (AMD EPYC)."]}}